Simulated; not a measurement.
{"formula": "C7H14NNaO9P2", "space_group": "P-1", "property": "orbital make-up of the electronic states", "method": {"name": "r²SCAN+rVV10, with Löwdin's projections of the states", "program": "our DFT code", "known_error": "In our tests on 61 crystals, our DFT code and VASP agreed within 0.05 eV on a centre and 1 point on a share nine times in ten, but another choice of orbitals often changes a share by 10 to 60% of itself, and typically moves a centre by 0.1 eV, or by 0.3 for an early metal's d and 0.7 for a metal's p."}, "notes": ["Our DFT code projects the states on free atoms' orbitals, made orthogonal by Löwdin's method, and our own script averages over energy, so counts and shares are approximate.", "A shell's centre is the mean energy of the middle 80% of its filled states, over all its element's atoms, and its marks are the means around their 10% and 90% points. Its count includes its share of the bonds, so a formally empty shell has one too.", "Energies are from the valence-band top, and states are counted down to −12 eV. A shell may have gaps between its marks, so its centre is a mean and needn't be a level. Weight in a distant band can pull a mark far out, and the centre too.", "The shares of the highest filled and the lowest empty state are means over any states that are degenerate with them. Those within 0.3 eV can differ, since a flatter band nearby can outweigh that state.", "The rest of the states lies in shells that aren't named, such as most elements' outer s, or in no orbital, as between the atoms. Most metals' empty p shells aren't projected on, so their neighbours' counts and shares take in part of that weight.", "The remaining notes are on the crystal's structure and ground state.", "The gap in r²SCAN+rVV10 is typically 20 to 30% too narrow, by our tests."], "caution": "Some of these results are doubtful; see the notes after them.", "structure": {"cell": {"a": 7.467, "b": 7.878, "c": 10.613, "alpha": 92.6, "beta": 95.07, "gamma": 96.03}, "sites": [["Na", "2i", 0.1807, 0.0967, 0.4706], ["C", "2i", 0.2724, 0.5598, 0.0253], ["C", "2i", 0.3257, 0.769, 0.3204], ["C", "2i", 0.3649, 0.7012, 0.8483], ["C", "2i", 0.405, 0.6568, 0.1055], ["C", "2i", 0.4194, 0.6358, 0.2449], ["C", "2i", 0.4777, 0.2238, 0.9486], ["C", "2i", 0.502, 0.7995, 0.9222], ["P", "2i", 0.0787, 0.7579, 0.273], ["P", "2i", 0.3775, 0.7305, 0.4899], ["O", "2i", -0.0044, 0.869, 0.3643], ["O", "2i", 0.003, 0.257, 0.3412], ["O", "2i", 0.0054, 0.572, 0.251], ["O", "2i", 0.0695, 0.8344, 0.1359], ["O", "2i", 0.0852, 0.1602, 0.1163], ["O", "2i", 0.2591, 0.5602, 0.5153], ["O", "2i", 0.3177, 0.8753, 0.5688], ["O", "2i", 0.391, 0.9408, 0.2969], ["O", "2i", 0.4237, 0.2915, 0.4902], ["N", "2i", 0.2556, 0.5841, 0.9011], ["H", "2i", 0.0064, 0.1831, 0.0428], ["H", "2i", 0.0034, 0.3812, 0.3449], ["H", "2i", 0.0386, 0.2034, 0.1953], ["H", "2i", 0.0791, 0.9636, 0.1355], ["H", "2i", 0.1104, 0.7906, 0.6277], ["H", "2i", 0.1499, 0.5094, 0.8404], ["H", "2i", 0.1788, 0.4615, 0.0591], ["H", "2i", 0.324, 0.4544, 0.5056], ["H", "2i", 0.3398, 0.7117, 0.7472], ["H", "2i", 0.3611, 0.5079, 0.2656], ["H", "2i", 0.3689, 0.15, 0.8886], ["H", "2i", 0.4083, 0.1096, 0.1222], ["H", "2i", 0.4377, 0.3493, 0.7188], ["H", "2i", 0.5031, 0.9841, 0.3497]], "relaxed_in": "r²SCAN+rVV10", "starting_structure": "a measured one from the Crystallography Open Database"}, "values": {"filled_shells": {"C 2p": {"electrons_per_atom": 2.9, "centre_eV": -4.77, "lower_mark_eV": -9.5, "upper_mark_eV": -1.0}, "P 3p": {"electrons_per_atom": 1.4, "centre_eV": -5.01, "lower_mark_eV": -9.0, "upper_mark_eV": -2.0}, "O 2p": {"electrons_per_atom": 5.0, "centre_eV": -2.81, "lower_mark_eV": -7.2, "upper_mark_eV": -0.6}, "N 2p": {"electrons_per_atom": 3.5, "centre_eV": -6.23, "lower_mark_eV": -10.8, "upper_mark_eV": -2.0}, "H 1s": {"electrons_per_atom": 0.5, "centre_eV": -6.1, "lower_mark_eV": -9.6, "upper_mark_eV": -3.0}}, "shares_within_0.3_eV_of_the_valence_band_top_percent": {"O 2p": 64, "C 2p": 27, "H 1s": 2, "P 3p": 1, "the rest": 6}, "shares_within_0.3_eV_of_the_conduction_band_bottom_percent": {"C 2p": 72, "N 2p": 22, "O 2p": 1, "H 1s": 1, "the rest": 4}, "shares_of_the_highest_filled_state_percent": {"O 2p": 65, "C 2p": 25, "P 3p": 2, "H 1s": 2, "N 2p": 1, "the rest": 6}, "shares_of_the_lowest_empty_state_percent": {"C 2p": 74, "N 2p": 20, "O 2p": 1, "H 1s": 1, "the rest": 5}}, "ground_state": {"method": "r²SCAN+rVV10", "program": "our DFT code", "energy_above_hull_meV_per_atom": 149, "magnetic_order": "none"}, "notes_on_the_results": {"notes": ["What a shell has below the lowest energy that is counted, as in the 2s bands of N, O and F, is left out, so its count can be short. That limit may run through a band here, so the marks and centres of N 2p may depend on it.", "The remaining notes are on the crystal's structure and ground state.", "Its volume ends 6% smaller than in the measured structure from which it began. The calculation leaves out thermal and zero-point expansion."]}, "run_times": {"this_property": ["Our DFT code, r²SCAN+rVV10 single point with density of states (68 atoms, 48 k-points, 336-point k-mesh for the density of states): 3.2 min on 16 vCPUs (AMD EPYC)."]}}